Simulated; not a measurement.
{"formula": "Ba2CrSbO6", "space_group": "Fm-3m", "property": "dielectric response", "method": {"name": "r²SCAN+U (U = 1 eV on Cr) finite displacements for the vibrations and the Born charges, by forces and Berry phases, and HSE06 perturbation theory for the electronic permittivity, at 0 K, in its magnetic order and averaged over that order's domains", "program": "dft", "known_error": "In our tests of this method on magnetic insulators in which HSE06 gave a value, most of them with a U, the electronic permittivity was typically 5% from the measured one (12 crystals, whose mean errors reached 10%), and the static one typically 7% (15, many measured at room temperature, whose mean errors reached 21%)."}, "notes": ["Perturbation theory here doesn't take r²SCAN with spin, so the electronic permittivity is HSE06's, on the same structure.", "The indices and the reflectance, at normal incidence, hold well below the gap and above the vibrations, and the polarisability is by Clausius and Mossotti's relation.", "Tensors have x along a and y in the plane of a and b, and a Born tensor is that of the atom at its site's listed position, with a row for each direction of the field.", "The listed frequencies are harmonic, at Γ and transverse, with each degenerate set given once. Stability away from Γ wasn't calculated.", "The values leave out spin–orbit coupling.", "The remaining notes are on the crystal's structure and ground state.", "In our tests on oxides, the gap in r²SCAN with a U missed measured ones by 0.5 eV on average, and was about as often too wide as too narrow.", "r²SCAN+U can choose the wrong magnetic order, or give one to a crystal that really has none."], "structure": {"cell": {"a": 8.066}, "sites": [["Ba", "8c", 0.25, 0.25, 0.25], ["Cr", "4a", 0, 0, 0], ["Sb", "4b", 0.5, 0.5, 0.5], ["O", "24e", 0.2523, 0, 0]], "relaxed_in": "r²SCAN+U (U = 1 eV on Cr)", "starting_structure": "a calculated one from the Alexandria database"}, "values": {"static_permittivity": 16.8, "electronic_permittivity": 4.39, "ionic_permittivity": 12.4, "refractive_index": 2.09, "principal_refractive_indices": [2.095, 2.095, 2.095], "birefringence": 0.0, "reflectance_below_the_gap": 0.125, "electronic_polarisability_Å3_per_formula_unit": 16.6, "static_permittivity_tensor": [[16.8, 0, 0], [0, 16.8, 0], [0, 0, 16.8]], "electronic_permittivity_tensor": [[4.39, 0, 0], [0, 4.39, 0], [0, 0, 4.39]], "born_charges_e": [{"site": "Ba", "mean": 2.79}, {"site": "Cr", "mean": 3.91}, {"site": "Sb", "mean": 5.52}, {"site": "O", "mean": -2.5, "tensor": [[-3.75, 0, 0], [0, -1.87, 0], [0, 0, -1.87]]}], "infrared_active_frequencies_cm-1": [159, 286, 330, 566], "permittivity_that_each_adds": [2.53, 8.12, 0.2, 1.51], "other_optical_frequencies_cm-1": [133, 153, 274, 372, 511, 744], "highest_polar_longitudinal_frequency_cm-1": 711}, "ground_state": {"method": "r²SCAN+U", "program": "dft", "energy_above_hull_meV_per_atom": 0, "magnetic_order": "antiferromagnetic"}, "notes_on_the_results": {"notes": ["Of the 12.4 that the ions add to the mean permittivity, 8.12 comes from the vibration at 286 cm⁻¹ (kinetic energy 64% O and 31% Cr), 2.53 from that at 159 cm⁻¹ (49% Ba, 26% Sb and 15% O) and 1.51 from that at 566 cm⁻¹ (94% O). The polar vibrations' mean frequency, weighted by what each adds and taken over inverse squares, is 245 cm⁻¹.", "The lowest optical vibration's kinetic energy is 100% Ba, and the highest one's 100% O.", "The structure's symmetry forbids piezoelectricity.", "For comparison, the crystal was relaxed again and calculated wholly in PBEsol, with a U of 2.8 eV on Cr. Its volume there is 1.3% smaller. Its gap on the k-mesh is then 1.15 eV. That gives a mean electronic permittivity of 5.24 and a static one of 18.9, with the lowest vibration at 121 cm⁻¹. That relaxation, and any run in PBEsol with phonons or Berry phases, count in this record's times, but not in its values."]}, "run_times": {"this_property": ["r²SCAN+U finite-difference Γ-point phonons with their ground state (20 atoms, 64 k-points, spin-polarised): 1.8 min on 16 vCPUs (AMD EPYC).", "r²SCAN+U single point with Berry-phase polarisation, 5 runs (20 atoms, 100 k-points, spin-polarised): 17 to 34 s each on 4 vCPUs (AMD EPYC), summing to 2.5 min.", "r²SCAN+U single point with Berry-phase polarisation, 8 runs (20 atoms, 100 k-points, spin-polarised): 13 to 28 s each on 16 vCPUs (AMD EPYC), summing to 2.6 min.", "HSE06 single point (20 atoms, 3×3×3 k-mesh, spin-polarised): 20 s on 16 vCPUs (AMD EPYC).", "HSE06 DFPT permittivity and Born charges with their ground state (20 atoms, 3×3×3 k-mesh, further k-points of its own for the field's response, spin-polarised): 1.9 min on 32 vCPUs (AMD EPYC).", "PBEsol+U single point, 2 runs (20 atoms, spin-polarised): 9 s (36 k-points) and 23 s (150 k-points) on 4 vCPUs (AMD EPYC).", "PBEsol+U relaxation (20 atoms, 36 k-points, spin-polarised, 5 steps): 20 s on 4 vCPUs (AMD EPYC).", "PBEsol+U single point with band energies (20 atoms, 150 k-points, bands at 44 k-points, spin-polarised): 13 s on 16 vCPUs (AMD EPYC).", "PBEsol+U single point with band energies (20 atoms, 150 k-points, bands at 3 k-points, spin-polarised): 23 s on 4 vCPUs (AMD EPYC).", "PBEsol+U DFPT Γ-point phonons, permittivity and Born charges with their ground state (20 atoms, 96 k-points, further k-points of its own for the field's response, spin-polarised): 94 s on 16 vCPUs (AMD EPYC).", "Together these used 3.0 vCPU-hours."]}}